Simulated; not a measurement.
{"formula": "KGeWO5", "space_group": "C2/c", "property": "electric field gradients and quadrupole couplings", "method": {"name": "r²SCAN+U (U = 3 eV on W)", "program": "dft", "known_error": "In our tests on 74 crystals, none a known magnet or with a U, 83 quadrupole couplings lay typically 10% from the measured ones, but small ones can be far off, and in four salts with nearly degenerate d orbitals Fe's Mössbauer splittings were mostly 1.6 to 3 times too large."}, "notes": ["The gradients are for atoms at rest. Vzz is the tensor's principal value of largest size. A coupling is the size of eQVzz/h, for the isotope's tabulated quadrupole moment Q (Stone, IAEA, INDC(NDS)-0833, 2021). A site's number counts its element's sites in the structure's order.", "Spin–orbit coupling is left out, which can move the gradients at and beside W. In our tests it moved some heavy elements' by next to nothing, and Bi's in Bi₂Se₃ by over half.", "We haven't compared a gradient at W with measurement, so the known error doesn't cover it.", "The gradients are those of the magnetic state, whose order, uneven filling of the orbitals or slight distortion can give a site a gradient or an asymmetry that the structure's symmetry forbids. Where it makes a site's atoms differ, the largest is given. An NQR line leaves out the hyperfine field of that order, which would split it.", "The remaining notes are on the crystal's structure and ground state.", "The gap in r²SCAN+U may be too narrow, but a U on Mo or W can also open a gap in a crystal that is really a metal.", "The magnetic orders were compared without spin–orbit coupling, which is strong on W, and can change which is lowest.", "r²SCAN+U can choose the wrong magnetic order, or give one to a crystal that really has none.", "A U can give moments to a compound with one d electron that really has none, as it does the metal SrVO₃, and VO₂, whose ions really pair."], "caution": "Some of these results are doubtful; see the notes after them.", "structure": {"cell": {"a": 6.985, "b": 9.245, "c": 7.452, "beta": 115.26}, "sites": [["K", "4e", 0, 0.33, 0.25], ["Ge", "4e", 0, 0.6914, 0.25], ["W", "4a", 0, 0, 0], ["O", "4e", 0, 0.0484, 0.25], ["O", "8f", 0.0879, 0.2008, 0.6054], ["O", "8f", 0.2037, 0.4266, 0.8985]], "relaxed_in": "r²SCAN+U (U = 3 eV on W)", "starting_structure": "a calculated one from the Alexandria database"}, "values": {"sites": {"K": {"Vzz_1e21_V_per_m2": 3.09, "asymmetry": 0.07, "Vzz_axis": "at 90° to its shortest bond (to O)", "isotope": "39K", "quadrupole_coupling_size_MHz": 4.51, "highest_NQR_line_MHz": 2.26}, "Ge": {"Vzz_1e21_V_per_m2": 1.74, "asymmetry": 0.67, "isotope": "73Ge", "quadrupole_coupling_size_MHz": 8.25, "highest_NQR_line_MHz": 1.32}, "W": {"Vzz_1e21_V_per_m2": -20.0, "asymmetry": 0.91}, "O1": {"Vzz_1e21_V_per_m2": 3.32, "asymmetry": 0.11, "isotope": "17O", "quadrupole_coupling_size_MHz": 2.05, "highest_NQR_line_MHz": 0.615}, "O2": {"Vzz_1e21_V_per_m2": 9.92, "asymmetry": 0.18, "isotope": "17O", "quadrupole_coupling_size_MHz": 6.14, "highest_NQR_line_MHz": 1.83}, "O3": {"Vzz_1e21_V_per_m2": 10.9, "asymmetry": 0.19, "isotope": "17O", "quadrupole_coupling_size_MHz": 6.77, "highest_NQR_line_MHz": 2.02}}}, "ground_state": {"method": "r²SCAN+U", "program": "dft", "energy_above_hull_meV_per_atom": 52, "magnetic_order": "antiferromagnetic"}, "notes_on_the_results": {"notes": ["Where the asymmetry is near 1, Vzz's sign and axis say little.", "The remaining notes are on the crystal's structure and ground state.", "The electrons with a U may settle in several states, and this is the lowest that a search found in this cell."]}, "run_times": {"this_property": ["r²SCAN+U single point with electric field gradients (32 atoms, 90 k-points, spin-polarised): 72 s on 16 vCPUs (Intel Xeon)."]}}